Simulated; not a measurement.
{"formula": "PbFeO(BO3)", "space_group": "Pnma", "property": "effective masses", "method": {"name": "r²SCAN+U without spin–orbit coupling or phonons, as the bare bands' conductivity masses, averaged over each edge's carriers at 300 K", "program": "The DFT code and BoltzTraP2 26.3.1"}, "notes": ["A carrier's mass is the harmonic mean over directions.", "The distance to the next band is the least at one k-point, among the states within 0.1 eV of the edge.", "Spin–orbit coupling on its heavy atoms can change the masses markedly.", "The moments are held in their order, which a real crystal may have lost at 300 K. Another order, even of nearly the same energy, can halve or double a heavy mass.", "Values are capped at 50 mₑ. A heavier mass is only rough, and the interpolation's noise can make it far too light.", "These masses can depend strongly on the U, and with the same U two codes differed by a quarter in one of our tests. Real carriers in such a crystal may hop as small polarons, which are left out.", "Coordinates of k are in the reciprocal axes of the conventional cell.", "The remaining notes are on the crystal's structure and ground state.", "In our tests on oxides, the gap in r²SCAN with a U missed measured ones by 0.5 eV on average, and was about as often too wide as too narrow.", "r²SCAN+U can choose the wrong magnetic order, or give one to a crystal that really has none."], "caution": "Some of these results are doubtful; see the notes after them.", "values": {"electron_mass_mₑ": 15, "electron_masses_by_direction_mₑ": {"along a": 10, "along c": 11, "along b": "over 50"}, "electron_density_of_states_mass_mₑ": 13, "effective_density_of_conduction_states_at_300_K_per_cm3": 1.2e+21, "conduction_bottom_at": "zone-boundary point k = (0, 0.5, 0)", "distance_to_the_next_conduction_band_of_its_spin_eV": 0.0, "hole_mass_mₑ": 7.1, "hole_masses_by_direction_mₑ": {"along a": 5.0, "along c": 8.3, "along b": 9.6}, "hole_density_of_states_mass_mₑ": 12, "effective_density_of_valence_states_at_300_K_per_cm3": 1e+21, "valence_top_at": "zone-boundary point k = (0.5, 0.5, 0.5)", "distance_to_the_next_valence_band_of_its_spin_eV": 0.0}, "structure": {"cell": {"a": 7.125, "b": 6.01, "c": 8.301}, "sites": [["Pb", "4c", 0.0704, 0.25, 0.3584], ["Fe", "4a", 0, 0, 0], ["B", "4c", 0.2801, 0.25, 0.7677], ["O", "4c", 0.1802, 0.25, 0.9098], ["O", "4c", 0.3981, 0.25, 0.382], ["O", "8d", 0.168, 0.5513, 0.1969]], "relaxed_in": "r²SCAN+U (U = 2.5 eV on Fe)", "starting_structure": "a measured one from the Crystallography Open Database"}, "ground_state": {"method": "r²SCAN+U", "program": "dft", "energy_above_hull_meV_per_atom": 0, "magnetic_order": "antiferromagnetic"}, "notes_on_the_results": {"notes": ["Electrons, whose edge lies at the zone-boundary point k = (0, 0.5, 0): 10.1 mₑ along a, 11.0 along c and 170 along b, with a harmonic mean of 15.3. Their density-of-states mass, with all bands and valleys, is 13.2 mₑ. At the edge's own wavevector, the next band of its spin lies 0.09 eV higher. Among the states within 0.1 eV of the edge, that vertical distance falls to zero.", "Two bands of one spin meet at the valence top.", "HSE06 puts the conduction bottom at Γ, so the electrons' masses may differ from these.", "HSE06 puts the valence top at Γ, so the holes' masses may differ from these."], "on_the_method": {"known_error": "We have no test on magnets or on bands as narrow as its electrons' and holes', whose masses depend strongly on the functional and the U, and whose real carriers often hop as small polarons."}}, "run_times": {"this_property": ["r²SCAN+U single point with band energies, 6 runs (28 atoms, 120 k-points, spin-polarised): from 27 s (bands at 1 k-point) to 1.7 min (bands at 320 k-points) on 16 vCPUs (AMD EPYC), summing to 7.1 min.", "BoltzTraP2, band interpolation and Boltzmann transport (28 atoms, 20 bands, 506 irreducible k-points): 7 s on 4 vCPUs (Intel Xeon).", "Together these used 1.9 vCPU-hours."]}}